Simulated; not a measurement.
{"formula": "Ni2ZrSn", "space_group": "Fm-3m", "property": "the elastic constants, and the bulk, shear and Young's moduli, in a hybrid", "method": {"name": "small strains in a hybrid, starting from the crystal as relaxed in r²SCANh", "program": "dft", "run_in": "r²SCANh", "as_run": ["The DFT code strained the relaxed crystal in r²SCANh. Its stresses are corrected for a coarse k-mesh by runs of r²SCAN. r²SCAN has next to no gap there, so that correction is rough. With unscreened exchange a metal's shear constants may be further off."], "in_general": "The crystal is strained slightly along each independent direction, in the hybrid that relaxed it and its own magnetic order. Each cell's atoms are relaxed on a coarse k-mesh, and r²SCAN's change of stress on a fine one corrects for that, except in a magnetic or correlated insulator, or where a strain nearly closes r²SCAN's gap. The moduli are Hill's means at 0 K. The DFT code relaxes the crystal and each strained cell's atoms, and gives the stresses. Our own scripts combine them and fit the constants.", "caveats": ["Those differ slightly, which adds to the error of any difference between the runs, and can by itself fail a check."]}, "caution": "Some of these results are doubtful; see the notes after them.", "values": {"bulk_modulus_in_GPa": 166, "shear_modulus_in_GPa": 60, "Young's_modulus_in_GPa": 161}, "structure": {"cell": {"a": 6.248}, "sites": [["Ni", "8c", 0.25, 0.25, 0.25], ["Zr", "4a", 0, 0, 0], ["Sn", "4b", 0.5, 0.5, 0.5]], "relaxed_in": "r²SCANh", "starting_structure": "a measured one from the Crystallography Open Database"}, "notes_on_the_results": {"notes": ["The DFT code strained the relaxed crystal in r²SCANh. Its stresses are corrected for a coarse k-mesh by runs of r²SCAN. r²SCAN has next to no gap there, so that correction is rough. With unscreened exchange a metal's shear constants may be further off.", "Elastic constants in GPa (atoms relaxed under strains of about 2%): C₁₁ = 217, C₁₂ = 141, C₄₄ = 82.0.", "A polycrystal, by Hill's mean: bulk modulus 166 GPa, shear modulus 60.0 GPa, Young's modulus 161 GPa, Poisson's ratio 0.34.", "With 512 k-points on the coarse mesh in place of 343, the bulk and shear moduli are 166 and 59.1 GPa, and single strains' stiffnesses move by up to 4%.", "Held at the hybrid's lattice and not its own, and with its atoms relaxed, r²SCAN gives a bulk modulus of 168 GPa and a shear modulus of 55.7 GPa."], "on_the_method": {"caveats": ["With 512 k-points on the coarse mesh in place of 343, the bulk and shear moduli are 166 and 59.1 GPa, and single strains' stiffnesses move by up to 4%."]}}, "run_times": {"this_calculation": ["r²SCAN relaxation in a fixed cell for the elastic constants, 3 runs (4 atoms, 17×17×17 k-mesh): from 9 s (1 step) to 63 s (3 steps) on 16 vCPUs, summing to 97 s.", "r²SCANh relaxation in a fixed cell for the elastic constants, 2 runs (4 atoms, 7×7×7 k-mesh, 1 step): 61 to 87 s each on 16 vCPUs.", "r²SCAN single point for the elastic constants, 4 runs (4 atoms): from 4 s (7×7×7 k-mesh) to 4 s (8×8×8 k-mesh) on 4 vCPUs (AMD EPYC), summing to 16 s.", "r²SCAN single point for the elastic constants, 2 runs (4 atoms, 17×17×17 k-mesh): 23 to 24 s each on 4 vCPUs (AMD EPYC).", "r²SCANh single point for the elastic constants, 2 runs (4 atoms, 8×8×8 k-mesh): 41 to 74 s each on 16 vCPUs (AMD EPYC).", "Together these used 1.7 vCPU-hours."]}}